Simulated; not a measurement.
{"formula": "PdSeO3", "space_group": "P2_1/m", "property": "core-level binding energy in X-ray photoemission", "of": {"line": "Pd 3d5/2"}, "method": {"name": "HSE06 without the valence electrons' spin–orbit coupling, with a core electron taken out of one atom in a supercell of 40 atoms, and the valence electrons relaxed (ΔSCF)", "program": "dft", "known_error": "In our tests without moments, this calculation in HSE06 put 15 measured lines of elements past Ti too low by 0.4 to 2.8 eV, so only differences between one element's crystals should be set against measurements."}, "notes": ["The hole leaves the supercell charged. The DFT code adds 0.52 eV for its periodic images, with the electrons' permittivity of 3.9 to 5.6 that it gives in r²SCAN.", "Counted from the valence band's top, an energy tells as much of that top as of the atom's charge, and a spectrum that is counted from the Fermi level would lie higher.", "The energies are the calculation's own, with no measured line to set their scale. In the supercell, the DFT code's search for a lower state of the electrons was off. Satellites, vibrations and surfaces are left out.", "The remaining notes are on the crystal's structure and ground state.", "In our tests on compounds of Rh, Ir, Pd, Pt or Au with oxygen or a halogen, the gap in r²SCAN+rVV10 was typically 30 to 50% narrower than HSE06's, which may itself be too wide."], "structure": {"cell": {"a": 3.87, "b": 6.385, "c": 6.112, "beta": 96.4}, "sites": [["Pd", "2a", 0, 0, 0], ["Se", "2e", 0.4376, 0.25, 0.6696], ["O", "2e", 0.2926, 0.25, 0.9411], ["O", "4f", 0.2966, 0.5395, 0.2901]], "relaxed_in": "r²SCAN+rVV10", "starting_structure": "a measured one from the Crystallography Open Database"}, "values": {"binding_energy_from_the_valence_band_top_eV": 334.3, "counted_from": "the valence band's top"}, "ground_state": {"method": "r²SCAN+rVV10", "program": "dft", "energy_above_hull_meV_per_atom": 5, "magnetic_order": "none"}, "notes_on_the_results": {"notes": ["The same calculation in plain r²SCAN gives 336.77 eV. Part of that difference is the core's own, and alike in all of the element's crystals."]}, "run_times": {"this_property": ["HSE06 single point (10 atoms, 48 k-points): 10 s on 16 vCPUs (AMD EPYC).", "r²SCAN DFPT permittivity and Born charges with their ground state (10 atoms, 144 k-points, further k-points of its own for the field's response): 20 s on 16 vCPUs (AMD EPYC).", "pydefect, image-charge correction: 1 s on 4 vCPUs (AMD EPYC).", "HSE06 ΔSCF core-level binding energy from a ground state and a spin-polarised core-hole run (40 atoms, 12 k-points): 25 min on 16 vCPUs (AMD EPYC).", "r²SCAN+rVV10 single point (10 atoms, 48 k-points): 10 s on 4 vCPUs (AMD EPYC).", "r²SCAN single point (10 atoms, 48 k-points): 8 s on 4 vCPUs (AMD EPYC).", "r²SCAN ΔSCF core-level binding energy from a ground state and a spin-polarised core-hole run (40 atoms, 12 k-points): 51 s on 16 vCPUs (AMD EPYC).", "Together these used 7.1 vCPU-hours."]}}